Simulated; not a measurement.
{"formula": "BaEu(OH)2Cl2", "space_group": "P3m1", "property": "electric field gradients and quadrupole couplings", "method": {"name": "r²SCAN", "program": "dft", "known_error": "In our tests on 74 crystals, none a known magnet or with a U, 83 quadrupole couplings lay typically 10% from the measured ones, but small ones can be far off, and in four salts with nearly degenerate d orbitals Fe's Mössbauer splittings were mostly 1.6 to 3 times too large."}, "notes": ["The gradients are for atoms at rest. Vzz is the tensor's principal value of largest size. A coupling is the size of eQVzz/h, for the isotope's tabulated quadrupole moment Q (Stone, IAEA, INDC(NDS)-0833, 2021). A site's number counts its element's sites in the structure's order.", "Spin–orbit coupling is left out, which can move the gradients at and beside Eu. In our tests it moved some heavy elements' by next to nothing, and Bi's in Bi₂Se₃ by over half.", "We haven't compared a gradient at Eu with measurement, so the known error doesn't cover it.", "The gradients are those of the magnetic state, whose order, uneven filling of the orbitals or slight distortion can give a site a gradient or an asymmetry that the structure's symmetry forbids. Where it makes a site's atoms differ, the largest is given. An NQR line leaves out the hyperfine field of that order, which would split it.", "Our tests had no ²H. Where water or a CH₃, NH₃ or NH₄ group turns, a measured coupling is an average, and can be far smaller.", "The remaining notes are on the crystal's structure and ground state.", "r²SCAN can make the volume of a compound of divalent Eu 5% too small.", "Going by its formulas, the lowest mixture of competing phases holds more trivalent Eu than the crystal does. r²SCAN binds that ion too weakly, and so puts the crystal too low against that mixture, by up to about 40 meV per atom.", "r²SCAN puts europium's filled 4f states too high, so the real gap may be much wider than r²SCAN's.", "r²SCAN can choose the wrong magnetic order, or give one to a crystal that really has none."], "caution": "The crystal's structure or ground state is in some doubt; see the notes after the results.", "structure": {"cell": {"a": 4.28, "c": 10.07}, "sites": [["Ba", "1a", 0, 0, 0], ["Eu", "1b", "1/3", "2/3", 0.4994], ["O", "1c", "2/3", "1/3", 0.0762], ["O", "1c", "2/3", "1/3", 0.5573], ["H", "1c", "2/3", "1/3", 0.1722], ["H", "1c", "2/3", "1/3", 0.6532], ["Cl", "1a", 0, 0, 0.3207], ["Cl", "1b", "1/3", "2/3", 0.798]], "relaxed_in": "r²SCAN", "starting_structure": "a calculated one from the Open Quantum Materials Database"}, "values": {"sites": {"Ba": {"Vzz_1e21_V_per_m2": 9.18, "asymmetry": 0.0, "isotope": "137Ba", "quadrupole_coupling_size_MHz": 52.4, "highest_NQR_line_MHz": 26.2}, "Eu": {"Vzz_1e21_V_per_m2": 14.6, "asymmetry": 0.0, "isotope": "151Eu", "quadrupole_coupling_size_MHz": 319, "highest_NQR_line_MHz": 95.8}, "O1": {"Vzz_1e21_V_per_m2": 12.9, "asymmetry": 0.0, "isotope": "17O", "quadrupole_coupling_size_MHz": 7.99, "highest_NQR_line_MHz": 2.4}, "O2": {"Vzz_1e21_V_per_m2": 12.4, "asymmetry": 0.0, "isotope": "17O", "quadrupole_coupling_size_MHz": 7.68, "highest_NQR_line_MHz": 2.3}, "H1": {"Vzz_1e21_V_per_m2": 4.4, "asymmetry": 0.0, "isotope": "2H", "quadrupole_coupling_size_MHz": 0.304, "highest_NQR_line_MHz": 0.228}, "H2": {"Vzz_1e21_V_per_m2": 4.45, "asymmetry": 0.0, "isotope": "2H", "quadrupole_coupling_size_MHz": 0.307, "highest_NQR_line_MHz": 0.23}, "Cl1": {"Vzz_1e21_V_per_m2": 0.27, "asymmetry": 0.0, "Vzz_axis": "along c (towards a neighbouring Ba)", "isotope": "35Cl", "quadrupole_coupling_size_MHz": 0.538, "highest_NQR_line_MHz": 0.269}, "Cl2": {"Vzz_1e21_V_per_m2": 1.85, "asymmetry": 0.0, "Vzz_axis": "along c (towards a neighbouring Eu)", "isotope": "35Cl", "quadrupole_coupling_size_MHz": 3.65, "highest_NQR_line_MHz": 1.82}}}, "ground_state": {"method": "r²SCAN", "program": "dft", "energy_above_hull_meV_per_atom": 38, "magnetic_order": "ferromagnetic", "kind_of_order_is_decided_in_this_method": false}, "notes_on_the_results": {"notes": ["By Löwdin's projections, Cl1's p orbital along the axis of Vzz holds 1.82 electrons, and the two across it 1.84 each on average; Cl2's p orbital along the axis of Vzz holds 1.81 electrons, and the two across it 1.85 each on average. These counts move charge from anions to cations, so they compare only between sites with like neighbours, and to about 0.03 electron. In our tests an imbalance of under 0.2 electron followed the gradient poorly.", "The remaining notes are on the crystal's structure and ground state.", "The magnetic order is undecided, since the lowest states are too close to rank with confidence.", "The gap depends on the order: in r²SCAN and on the same k-points, another state, with opposed spins and no net moment, has a gap that is 0.07 eV wider."]}, "run_times": {"this_property": ["r²SCAN single point with electric field gradients (8 atoms, 576 k-points, spin-polarised): 87 s on 4 vCPUs (Intel Xeon).", "r²SCAN single point (8 atoms, 576 k-points, spin-polarised): 2.4 min on 4 vCPUs (Intel Xeon).", "Together these used 15 vCPU-minutes."]}}